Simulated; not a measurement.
{"formula": "NbP", "space_group": "I4_1md", "property": "dilute substitutional solute", "of": {"solute": "Rh"}, "method": {"name": "r²SCAN supercell, relaxed in a fixed cell and corrected for its strain", "program": "dft", "known_error": "In pure non-magnetic metals, plain r²SCAN missed 22 measured heats of solution by 0.13 eV on average and up to 0.5, 32 changes of volume by 0.6 Å³ and up to 3.8, with transition metals' the worst, and 18 bindings with a vacancy by 0.07 eV and up to 0.2, and all three heats at saturation were 0.3 to 0.7 eV too high; no compound was checked."}, "notes": ["One atom of Rh took the place of one of Nb or P in a supercell of 48 atoms that repeats every 9.4 Å, and the atoms were relaxed in the fixed cell. Each of two unlike sites was calculated.", "No site between the atoms was calculated. Each relaxation kept its starting symmetry, so a lower form with less would have been missed. Zero-point motion and the entropy of vibrations are left out."], "caution": "Some of these results are doubtful; see the notes after them.", "structure": {"cell": {"a": 3.34, "c": 11.449}, "sites": [["Nb", "4a", 0, 0, 0], ["P", "4a", 0, 0, 0.4171]], "relaxed_in": "r²SCAN", "starting_structure": "a calculated one from the Materials Project"}, "values": {"replaces": "Nb", "heat_of_solution_from_its_element_eV": 0.19, "chemical_potential_of_the_replaced_atom_for_that_heat_from_its_element_eV": -2.11, "heat_of_solution_at_saturation_eV": 1.68, "change_of_volume_Å3_per_solute_atom": -3.1}, "ground_state": {"method": "r²SCAN", "program": "dft", "energy_above_hull_meV_per_atom": 0, "magnetic_order": "none"}, "notes_on_the_results": {"notes": ["Its heat of solution on Nb is 0.19 eV, counted from fcc Rh (space group Fm-3m). That is for the growth of the host that favours the solute most, with a chemical potential, counted from the element at 0 K, of −2.11 eV for Nb, in equilibrium with solid NbP₂ from the Materials Project. It would be 2.73 eV on P, in the growth that favours each. At saturation the heat on Nb is 1.68 eV, with chemical potentials, counted from the elements at 0 K, of −0.95 eV for Rh and −1.58 eV for Nb, in equilibrium with solid RhP₂ from the Materials Project and solid Rh₂P from the Materials Project. The higher that is, the less dissolves.", "Relaxing moves the nearest atoms: 6 P by 0.01 Å outwards on average. By the cell's stress and the host's bulk modulus, each atom of Rh would shrink the crystal by 3.1 Å³, or 19% of a mean atom's volume. The Rh has next to no moment.", "Only the neutral solute was calculated. The host's bands only touch or overlap slightly, so the real crystal may have a gap, and a charged solute may then cost less.", "The remaining notes are on the crystal's structure and ground state.", "The ground state's bands, in r²SCAN, touch or overlap only slightly, and that functional can close a real gap."]}, "run_times": {"this_property": ["Choice of a supercell: 3 s on 16 vCPUs (AMD EPYC).", "r²SCAN single point, 7 runs: from 11 s (4 atoms, 2,304 k-points) to 2.0 min (48 atoms, 3×3×3 k-mesh, spin-polarised) on 16 vCPUs, summing to 6.5 min.", "r²SCAN relaxation in a fixed cell, 4 runs (48 atoms, 3×3×3 k-mesh): from 33 s (4 steps) to 40 s (5 steps) on 16 vCPUs (AMD EPYC), summing to 2.5 min.", "Together these used 2.4 vCPU-hours.", "Its runs, timed or not, include those on the perfect crystal, but not any shared ones behind its elements' energies and its competing phases."]}}